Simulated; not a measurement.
{"formula": "Cs3Cr2Br9", "space_group": "P6_3/mmc", "property": "refractive index and optical absorption", "method": {"name": "r²SCAN+U+rVV10 by independent particles, moved to HSE06's gap, without excitons, local fields, phonons or spin–orbit coupling", "program": "dft", "known_error": "We have no test on magnets, and in our tests on 54 other crystals with direct gaps over 1.2 eV, it missed the refractive index measured below the gap by 3% on average."}, "notes": ["In a magnet one shift for all transitions is crude, and those within an ion's own shell, which colour many such crystals, are missing.", "The onsets share the error of HSE06's gap. In our tests on 44 magnetic insulators of 3d metals, HSE06 missed the measured gap, mostly an edge of absorption, by 0.7 eV on average, and was usually too wide.", "The remaining notes are on the crystal's structure and ground state.", "In our tests on five chlorides and bromides, the gap in r²SCAN with a U was up to 1.5 eV too narrow.", "r²SCAN+U+rVV10 can choose the wrong magnetic order, or give one to a crystal that really has none."], "caution": "Some of these results are doubtful; see the notes after them.", "structure": {"cell": {"a": 7.481, "c": 18.653}, "sites": [["Cs", "2b", 0, 0, 0.25], ["Cs", "4f", "1/3", "2/3", 0.076], ["Cr", "4f", "1/3", "2/3", 0.6605], ["Br", "6h", 0.5124, 0.0248, 0.25], ["Br", "12k", 0.174, 0.348, 0.5895]], "relaxed_in": "r²SCAN+U+rVV10 (U = 1 eV on Cr)", "starting_structure": "a measured one from the Crystallography Open Database"}, "values": {"refractive_index_at_long_wavelengths": 1.93, "electronic_permittivity": 3.71, "refractive_index_at_589_nm": 2.01, "refractive_index_at_589_nm_by_polarisation": {"across c": 2.0, "along c": 2.02}, "birefringence_at_long_wavelengths": 0.02, "birefringence_at_589_nm": 0.026, "abbe_number": 13, "onset_of_direct_absorption_at_1_per_μm_eV": 3.15, "onset_above_band_gap_eV": 0.19, "onset_of_direct_absorption_at_10_per_μm_eV": 3.32, "direct_absorption_at_589_nm_per_μm": 0, "efficiency_of_an_ideal_solar_cell_0.5_μm_thick_by_direct_absorption_percent": 3.0}, "ground_state": {"method": "r²SCAN+U+rVV10", "program": "dft", "energy_above_hull_meV_per_atom": 0, "magnetic_order": "antiferromagnetic"}, "notes_on_the_results": {"notes": ["Every transition is moved up by 0.88 eV, which makes the least direct gap 3.03 eV, as in HSE06. The band gap in HSE06 is 2.96 eV, and without phonons nothing is absorbed between the two.", "The transition across r²SCAN+U+rVV10's least direct gap is forbidden or nearly so: its Kane energy 2|p|²/m is under 0.01 eV. The first transition at that point whose mean Kane energy is 1 eV or more lies 1.83 eV higher.", "The polarisations' onsets lie close together: their spread, from where one reaches 1 per μm to where all do, is 0.05 eV.", "Up to 10 eV, the mean ε₂, smoothed, has peaks of 1.8 at 3.5 eV, 4.2 at 5.2 eV and 3.8 at 9.0 eV.", "Sunlight (AM1.5G) offers 2.1 mA/cm² above the band gap of 2.96 eV, of which a film 500 nm thick on a mirror, with no reflection at its front, absorbs 1.2 by direct transitions. With only the radiative loss of a perfect absorber with that gap, a film's efficiency would be 3.0%.", "The order of its spins splits polarisations that the given structure makes alike, so the spread of the onsets is unsure, and the birefringence may owe something to that order."]}, "run_times": {"this_property": ["HSE06 single point with band energies (56 atoms, 4 k-points, bands at 1 k-point, spin-polarised): 2.5 min on 32 vCPUs (AMD EPYC).", "r²SCAN+U+rVV10 single point with independent-particle optics (56 atoms, 36 k-points, 350 empty bands, spin-polarised): 1.8 h on 32 vCPUs (AMD EPYC).", "r²SCAN+U+rVV10 single point with independent-particle optics (56 atoms, 36 k-points, 1 k-point for the optics, 147 empty bands, spin-polarised): 6.0 min on 16 vCPUs (AMD EPYC).", "Together these used 62 vCPU-hours."]}}